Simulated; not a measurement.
{"formula": "Bi2O2Se", "space_group": "I4/mmm", "property": "a calculation that gave no result", "of": {"calculation": "a search for hops in a learned potential", "settings": {"ion": "Bi", "by": "interstitial"}}, "method": {"name": "a search for hops in a learned potential, for the crystal as relaxed in r²SCAN", "program": "UPET 0.3.1, and the DFT code"}, "notes": ["The remaining notes are on the crystal's structure and ground state.", "Without spin–orbit coupling, the gap in r²SCAN of a compound of Pb, Bi or Po can be far wider than the real one, as it is in PbTe and Bi₂Te₃.", "With spin–orbit coupling a gap in r²SCAN is usually too narrow, so it needn't be nearer the real one than the gap without."], "structure": {"cell": {"a": 3.893, "c": 12.287}, "sites": [["Bi", "4e", 0, 0, 0.3524], ["O", "4d", 0, 0.5, 0.25], ["Se", "2a", 0, 0, 0]], "relaxed_in": "r²SCAN", "starting_structure": "a calculated one from the Materials Project"}, "ground_state": {"method": "r²SCAN", "program": "dft", "energy_above_hull_meV_per_atom": 0, "magnetic_order": "none"}, "notes_on_the_results": {"notes": ["No barrier is given for interstitial Bi, since the search in the learned potential failed to reach the saddle of a hop that may decide the barrier, and a second search, in PET-OMat, gave no sound path either. So DFT had no sound path to calculate. The search ran in the learned potential PET-MAD, in a supercell of 45 atoms that repeats every 10.3 Å, with the crystal's lattice held. The interstitial and its saddles were then relaxed again in a cell of 270 atoms (16.9 Å), whose energies are given. The potential has no notion of charge. The interstitial can rest in several forms. Form A is at (0.37, 0.50, 0.39), with 1 O at 2.47 Å and 1 Se at 2.54 Å (1 atom of Se has moved 1.1 Å). Form B, which is 0.20 eV lower, is a pair of Bi atoms 2.85 Å apart that share one Bi site. Form C, which is as low, is at (0.00, 0.50, 0.42), with 1 O at 2.28 Å and 2 Se at 2.67 Å. Form D, which is 0.38 eV higher, is at (0.00, 0.50, 0.00), with 2 Se at 2.64 to 2.67 Å and 2 O at 3.22 Å. Energies are counted from the interstitial's lowest form. The interstitial's lowest hops are one from form C to form D, of 0.98 Å, with its saddle at 0.12 eV in the smaller cell; one from form C to form C, in which 2 atoms move together, by 2.21 and 2.04 Å, at 0.20 eV; one from form B to form A, in which 2 atoms move together, by 1.60 and 1.36 Å, at 0.44 eV (0.64 in the smaller cell); one from form A to form C, of 1.49 Å, at 0.53 eV (0.27 in the smaller cell); one from form B to form C, in which 2 atoms move together, by 1.92 and 1.49 Å, at 0.64 eV (0.80 in the smaller cell). A saddle that is given only for the smaller cell couldn't be followed into the larger. Of 19 candidate hops, 13 were followed to a saddle, and 6 of those proved to be several hops in a row. As the potential relaxes them, without DFT, the hops that it followed to a saddle cross the crystal along a, or along a like direction in a separate row at 0.20 eV, which is at best an upper limit. That figure doesn't count as a value. Halfway along, and roughly relaxed by the potential in the smaller cell, one hop whose saddle wasn't reached lies at −0.31 eV (under the lowest form that was found). The search broke down there, so that is no result. Every barrier, place, length and energy here, but the perfect crystal's, comes from structures that the learned potential relaxed and DFT didn't. Fixed settings of the search for hops, unless a run says otherwise: BFGS relaxes the defect's forms to 0.015 eV/Å or for 150 steps, whichever comes first. A band starts with 5 to 9 images between its ends, and has springs of 1 eV/Å² and the improved tangent. FIRE moves it to 0.3 eV/Å or for 25 steps, and then, with its top image climbing and looser limits for the others, to 0.04 eV/Å or for 80 steps. A band that passes a resting place is split there. A top image that hasn't settled is then moved on its own, by BFGS. A hop is given up if its ends relax to other places, if over 0.12 eV/Å is left on its top image, or if an atom jumps over 2.2 Å between images. In a larger cell BFGS relaxes each form and saddle to 0.01 eV/Å or for 110 steps, with a saddle kept from moving along its band. Any band still running 120 minutes into the search is stopped, and so is any relaxation at 180 minutes. Within one search, any second potential only recalculates the energies, with no atom moved, and its figures aren't given here."]}, "run_times": {"this_calculation": ["The learned potential PET-MAD, relaxations and nudged elastic bands for an interstitial's hops (46 atoms, at least 13 paths, minima and saddles relaxed again with 271 atoms): 14 min on 16 vCPUs (AMD EPYC).", "The learned potential PET-OMat, relaxations and nudged elastic bands for an interstitial's hops (46 atoms, at least 27 paths, minima and saddles relaxed again with 271 atoms): 77 min on 16 vCPUs (AMD EPYC).", "Together these used 24 vCPU-hours."]}}